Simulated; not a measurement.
{"material": "HfSSe on CdI₂", "family": "stacked monolayers of unlike semiconductors", "design": {"first": "CdI2", "second": "HfSSe"}, "what": "The band offsets of one monolayer on another. The barrier for an electron is the second sheet's conduction edge less the first's, and for a hole the first's valence edge less the second's. Where a sheet's two faces are of different elements, the one named last faces the other sheet. A polar sheet's free structure may be given either way up. No sheet's stability was tested. Structures are Cartesian, in Å.", "method": "Each free sheet is relaxed in r²SCAN+rVV10 within its structure type, after a rough relaxation in PBEsol. Its band edges against the vacuum are HSE06's, with r²SCAN's shift by spin–orbit coupling. A slightly strained common cell, relaxed in r²SCAN+rVV10, adds the dipole that joining makes. It stands for a twisted or incommensurate stack, on which the spacing and binding depend. The sheets' mixing of states and screening of each other are left out, as are excitons, and an alloy is one ordered cell. All is in VASP, without spin polarisation.", "check_against_measurements": {"summary": "No barrier for electrons was scored against a measurement in this family. Five between dichalcogenides of Mo, W or Pt were missed by 0.07 eV on average (Baranowski 2017, Li 2021, Catanzaro 2023, Zhao 2024, Zhang 2025). The one that was found for another sheet, from MoS₂ into BN, is converted from two measurements for holes that disagree (Xing 2020, Huberich 2026), and the calculation is 1.3 eV under their mean. The barrier for holes failed its check, mostly through doubtful measurements that it missed by up to 2.8 eV, as from WSe₂ into SnS₂ (Zribi 2019). It was 0.4 to 0.5 eV too small into BN from three dichalcogenides (Ulstrup 2019, Sushko 2020, Magorrian 2022), and 0.4 too large from MoSe₂ into PbI₂ (Xiao 2020). From WS₂ into GaS it is 0.97 eV, against 0.58 for stoichiometric GaS and 0.92 for a sulphur-poor film (Lu 2021). The least change below is a guess from those misses. No binding energy was checked.", "properties": {"barrier for electrons": {"bar": "unchecked", "least_change_taken_as_resolved": "0.6 eV"}}, "failed": {"barrier for holes": "an error in a change of 1.12 eV, against a bar of 0.35 and 1.07 for predicting no change, mostly through three doubtful measurements among nine"}}, "caution": "Some of these results are doubtful; see the notes after them.", "first": {"name": "CdI2", "formula": "CdI2", "structure_type": "octahedra, like CdI₂", "edges_against_the_facing_vacuum_eV": {"r2SCAN": {"valence": -6.634, "conduction": -3.728}, "HSE06": {"valence": -6.962, "conduction": -3.538}, "HSE06_with_spin_orbit_shift": {"valence": -6.631, "conduction": -3.515}}, "edges_in_this_cell's_zone": ["Γ", "M"], "gap_eV": 3.116, "least_direct_gap_eV": 3.469, "vacuum_rise_from_far_to_facing_side_eV": 0.0, "before_relaxing": {"symbols": ["I", "Cd", "I"], "cell": [[4.0469, 0.0, 0.0], [-2.02345, 3.504718, 0.0], [0.0, 0.0, 17.193598]], "positions": [[0.0, 2.336479, 7.0], [0.0, 0.0, 8.596799], [2.02345, 1.168239, 10.193598]]}, "relaxed": {"symbols": ["I", "Cd", "I"], "cell": [[4.252142, 0.0, 0.0], [-2.126071, 3.682463, 0.0], [0.0, 0.0, 17.452875]], "positions": [[-0.0, 2.454975, 7.0], [-0.0, 0.0, 8.726437], [2.126071, 1.227488, 10.452875]]}}, "second": {"name": "HfSSe", "formula": "HfSeS", "structure_type": "octahedra, like CdI₂", "edges_against_the_facing_vacuum_eV": {"r2SCAN": {"valence": -6.143, "conduction": -4.984}, "HSE06": {"valence": -6.394, "conduction": -4.838}, "HSE06_with_spin_orbit_shift": {"valence": -6.246, "conduction": -4.835}}, "edges_in_this_cell's_zone": ["Γ", "M"], "gap_eV": 1.411, "least_direct_gap_eV": 2.289, "vacuum_rise_from_far_to_facing_side_eV": 0.069, "before_relaxing": {"symbols": ["S", "Hf", "Se"], "cell": [[3.6465, 0.0, 0.0], [-1.82325, 3.157962, 0.0], [0.0, 0.0, 17.129279]], "positions": [[-0.0, 2.105308, 7.0], [0.0, 0.0, 8.438812], [1.82325, 1.052654, 10.129279]]}, "relaxed": {"symbols": ["S", "Hf", "Se"], "cell": [[3.689182, 0.0, 0.0], [-1.844591, 3.194925, 0.0], [0.0, 0.0, 16.992775]], "positions": [[-0.0, 2.12995, 7.0], [-0.0, 0.0, 8.385896], [1.844591, 1.064975, 9.992775]]}}, "alignment": "type I, with both carriers lowest in HfSSe", "barriers_from_first_into_second_eV": {"electron": -1.224, "hole": -0.481}, "stack": {"principal_strains": [[0.0009, 0.0009], [-0.0009, -0.0009]], "spacing_A": 3.63, "rigid_binding_meV_per_A2": 11.37, "rise_of_second_sheet_by_the_dipole_eV": 0.096, "before_relaxing": {"symbols": ["I", "Cd", "I", "I", "Cd", "I", "I", "Cd", "I", "S", "Hf", "Se", "S", "Hf", "Se", "S", "Hf", "Se", "S", "Hf", "Se"], "cell": [[7.371648, 0.0, 0.0], [-3.685824, 6.384034, 0.0], [0.0, 0.0, 23.91965]], "positions": [[2.457216, 4.256023, 7.0], [0.0, 4.256023, 8.726437], [1.228608, 2.128011, 10.452875], [2.457216, 0.0, 7.0], [0.0, 0.0, 8.726437], [-2.457215, 4.256023, 10.452875], [-1.228608, 2.128011, 7.0], [3.685824, 2.128011, 8.726437], [4.914432, 0.0, 10.452875], [0.31, 2.298011, 16.91965], [-1.532912, 3.362017, 15.533754], [5.838736, 1.234006, 13.926875], [3.995824, 2.298011, 16.91965], [2.152912, 3.362017, 15.533754], [2.152912, 1.234006, 13.926875], [-1.532912, 5.490029, 16.91965], [0.31, 0.17, 15.533754], [3.995824, 4.426023, 13.926875], [2.152912, 5.490029, 16.91965], [3.995824, 0.17, 15.533754], [0.31, 4.426023, 13.926875]]}, "relaxed": {"symbols": ["I", "Cd", "I", "I", "Cd", "I", "I", "Cd", "I", "S", "Hf", "Se", "S", "Hf", "Se", "S", "Hf", "Se", "S", "Hf", "Se"], "cell": [[7.371648, 0.0, 0.0], [-3.685824, 6.384034, 0.0], [0.0, 0.0, 24.075101]], "positions": [[2.458273, 4.255781, 7.001309], [0.000676, 4.255807, 8.727033], [1.222945, 2.133068, 10.451928], [2.457535, 0.001013, 7.000869], [-0.000172, 0.00019, 8.726416], [-2.447804, 4.254759, 10.444557], [6.14289, 2.126831, 7.0], [3.686597, 2.12717, 8.725154], [4.912354, -0.004128, 10.454824], [0.309002, 2.299312, 17.075101], [-1.532513, 3.362447, 15.686454], [5.841023, 1.237771, 14.077516], [3.995446, 2.298076, 17.0742], [2.151125, 3.361295, 15.686334], [2.157163, 1.229485, 14.082329], [-1.532583, 5.490498, 17.074573], [0.309685, 0.170746, 15.686098], [3.989971, 4.427027, 14.089513], [2.150795, 5.49086, 17.074959], [3.997101, 0.169119, 15.686857], [0.308732, 4.425148, 14.071518]]}}, "notes_on_the_results": {"warnings": ["One barrier is too near zero for this method to settle the type of alignment."]}, "run_times": ["r²SCAN+rVV10 relaxation of a free sheet in VASP, on 8×8 k-points (3 atoms): 350 s on 16 vCPUs (AMD EPYC).", "r²SCAN and HSE06 bands of a free sheet in VASP, on 12×12 k-points, 2 runs (3 atoms): 135 to 145 s each on 16 vCPUs (AMD EPYC, Intel Xeon).", "r²SCAN bands of a free sheet with spin–orbit coupling in VASP, on 24×24 k-points, 2 runs (3 atoms): 272 to 318 s each on 16 vCPUs (AMD EPYC, Intel Xeon).", "r²SCAN+rVV10 relaxation of a free sheet in VASP, on 9×9 k-points (3 atoms): 1,118 s on 16 vCPUs (AMD EPYC).", "r²SCAN+rVV10 search for the stack's spacing in VASP, on 3×3 k-points (21 atoms): 464 s on 16 vCPUs (AMD EPYC).", "r²SCAN+rVV10 relaxation of the stack in VASP, on 3×3 k-points (21 atoms): 539 s on 16 vCPUs (AMD EPYC).", "r²SCAN+rVV10 energy and dipole of the stack in VASP, on 3×3 k-points (21 atoms): 300 s on 16 vCPUs (AMD EPYC).", "r²SCAN+rVV10 energy and dipole of the stack's lower sheet in VASP, on 3×3 k-points (9 atoms): 184 s on 16 vCPUs (Intel Xeon).", "r²SCAN+rVV10 energy and dipole of the stack's upper sheet in VASP, on 3×3 k-points (12 atoms): 377 s on 16 vCPUs (AMD EPYC)."]}